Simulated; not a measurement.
{"film": "amorphous In–Zn oxide (In:Zn = 2:1)", "defect": "one added H", "series": "Added H atoms in amorphous In–Zn oxide (In:Zn = 2:1), from site to site", "method": "Plane-wave PAW DFT in our DFT code, at the one k-point (¼, ¼, ¼) and at the film's own fixed lattice. r²SCAN found the structures, with the middle of a smooth cutoff at 330 eV in the searches and then at 540 eV. HSE06, DD-PBE0 and HISS are single points at those structures, at 510 eV. DD-PBE0 has 1/ε∞ = 0.246 of exact exchange, by the film's calculated ε∞, and HISS is a double range-separated hybrid. An even number of electrons was relaxed without spin, and then tested for a lower magnetic state in r²SCAN, but in the hybrids only at saddles with a narrow gap. \"HSE06, relaxed\" is no single point, but has each structure converged again in HSE06. At each charge DFT relaxed starting structures about the site, and for a full shell that stayed there a learned potential proposed more. The lowest form at the site was taken, which needn't be the lowest in the cell. Where hops were searched, it then settled, step by step, into any lower minimum that it reaches with its electrons kept, either over less than 0.2 eV or, if that minimum is no hop away, by a way no higher than its lowest hop. Values are for the settled form unless they say otherwise. H was searched throughout one sphere, of radius 3.5 Å about an O, so its forms lie at different places. At +1 it's a hydroxyl. At −1 it was searched as H⁻ on metal, and separately as a hydroxyl beside two electrons that metals trap within 4.2 Å of the H, and a level takes the lower of those in each method unless it says otherwise. That second search mostly began by drawing two metals together as the O between them made way. It had no learned potential, hops or settling, so how fast its form arises is unknown, and charge 0 wasn't started from it. A formation energy has the Fermi level at the conduction edge, counts O from ½O₂ and H from ½H₂ at rest, and has Kumagai and Oba's correction for a charge's images. A level (q/q′) is the Fermi level at which those charges tie. Levels are counted from the same method's conduction edge in the perfect cell, with its atoms at rest, so a negative one is in the gap and a positive one in the band. That edge is at Γ, from a 2×2×2 mesh. Electrons that spread over more than a quarter of the atoms are the band's, and give no value. Atoms' shares and charges, lengths and harmonic wavenumbers are r²SCAN's. A free energy adds the ideal gas and three modes for each atom that comes or goes, and no other change in the film's vibrations or edges. To see whether the glass itself had relaxed, each full shell's form was undone, with any missing O put back in the best of up to 25 holes. A form one hop away wasn't, and may include such a gain. It's the end of one of the lowest few hops, and others may end lower. In, Ga and Zn count as bonded to O within 2.65, 2.35 and 2.5 Å, and to H within 2.45, 2.2 and 2.25. A bond to O is broken or made if it passes that by 0.15 Å on both sides. Coordinates are in Å from the O, the vacant site, the H or the middle of two H.", "film's_making": "The film is modelled by 8 cubic, periodic and stoichiometric cells of 168 atoms, with no surface and no hydrogen of their own. A learned potential cooled each from a melt, at 30 K/ps from 1,900 to 700 K, at no pressure. Most compositions were cooled more slowly, but those like this one then tend to crystallise. r²SCAN relaxed the cells to zero pressure, though a cube keeps a shear stress of about 1 GPa, and aged them: it put a vacancy (neutral, and +2) or a proton at each O, or a hydride beside each metal atom, relaxed, undid that and relaxed again, and kept any form that was over 0.04 eV lower with no O–O or metal–metal bond. A wider search can still find lower ones. A sputtered or ALD film isn't made so, and its structure may differ.", "known_errors": "At 34 sites r²SCAN's search was repeated with twice the effort and another seed. Of their 60 forms, 49 kept their energy within 0.05 eV. Seven came out lower, by up to 0.4 eV (about 30% of r²SCAN's gap), and four higher, by up to 0.75. Forms in five compositions were relaxed again in cells eight times as large, in r²SCAN at the lower cutoff and with no new search. Some bare vacancies then gave their electrons to the band, and fell by 0.4 to 1.5 eV (30% of r²SCAN's gap or more), so the small cell can hold forms that a film wouldn't. They were all three neutral ones whose filled level lay within 0.3 eV of the conduction edge, three of 13 from there to 0.7, and seven of nine at +1 within 0.6, but none of 13 deeper forms. With electrons kept at the defect, 39 levels moved by 0.05 eV (root mean square; 4% of that gap), and 81 formation energies by 0.06, but 20 others, in which more than five atoms move over 0.5 Å, by 0.18 (15%). At the same structures, 16 r²SCAN levels differed in VASP by 0.04 eV, and 40 formation energies by 0.07 (root mean squares; 3 and 5% of the gap). From each method's conduction edge, 29 levels lay on average 0.57 eV higher in r²SCAN than in the RPA with G₀W₀'s edge, and 0.40 higher in HSE06 (19 and 14% of G₀W₀'s gap). DD-PBE0's and HISS's differed from the RPA's by 2 and 5% of it (root mean squares), though their gaps are 17% wider. Those tests were made before the hydroxyl was searched at −1. With about twice the starts its energy stayed within 0.05 eV at 17 of 24 sites, fell at six, by up to 0.3 eV (about 25% of r²SCAN's gap), and rose at one, by 0.4. A site then also starts from the whole cell's other minima, which lowered about one in eight, by a median of 0.3 eV and up to 1.2. Others may be missed by as much. In cells eight times as large, 20 forms with two electrons trapped beside one H were relaxed again too. Five of the nine whose filled level lay over r²SCAN's conduction edge or within 0.3 eV of it gave them to the band, but none of 11 deeper ones. With their electrons kept, their levels moved by 0.05 eV (root mean square; 3% of r²SCAN's gap). With the hydroxyl, 13 r²SCAN levels differed in VASP by 0.02 eV (2% of the gap), and 11 lay on average 0.57 eV over the RPA's, HSE06's 0.36 over, DD-PBE0's 0.04 under and HISS's 0.06 over (19, 12, 1 and 2% of G₀W₀'s gap). The correction for images puts its whole charge at the H, which by a model of two point charges lowers its level by about 0.02 eV.", "lab_check": "We found no measured thermodynamic level or formation energy of this defect in an amorphous film, so those and their trends with composition are unchecked. r²SCAN and HSE06 make H a shallow donor in crystalline ZnO, In₂O₃ and β-Ga₂O₃, as H or muonium is observed to be, while DD-PBE0 and HISS put its (+1/−1) level 0.3 eV under β-Ga₂O₃'s conduction edge. In dense amorphous InGaZnO₄ each method makes the lowest H⁺ stabler than the lowest H⁻ up to the conduction edge, in all eight cells, and in HSE06 no neutral atom was stable at any of 58 sites, as measured carriers and muons imply. A hydroxyl beside two trapped electrons, which was searched after that check, is stabler than the cell's lowest H⁺ at the edge in one of them in DD-PBE0 and HISS, and in none in r²SCAN or HSE06. With no bar set, H⁻'s filled level there (at the 50 or so sites where it stood out from the valence band) was on average 27% shallower in HSE06 than a measured state that grows with H but may be OH's, and 3 to 6% deeper in HISS and DD-PBE0. Five of hydrogen's harmonic wavenumbers in crystalline ZnO and In₂O₃ were 5.3% from measured ones in r²SCAN (root mean square, with the stretches' anharmonicity taken out), which just misses our bar of 5%. HSE06's gap of amorphous InGaZnO₄ is 21% under measured ones, and DD-PBE0's and HISS's are 8 to 9% over.", "cell": {"atoms": "In48 Zn24 O96", "side_Å": 13.01, "film's_density_g/cm³": 6.48}, "site": "cell 7, site 78, an O that was chosen at random, apart from its cell's others", "cell's_gap_eV": {"r²SCAN": 0.91, "HSE06": 1.94, "DD-PBE0": 2.59, "HISS": 2.83, "HSE06, relaxed": 2.01}, "calculated_static_permittivity_in_the_correction": 14.2, "charges": [{"charge": "+1", "starting_structures": "53, of which 10 went to another place or bonding", "hydrogen_is": "a hydroxyl", "hydrogen": [{"nearest_O_Å": 0.983, "next_O_Å": 1.97, "between_those_O_Å": 2.95, "nearest_O's_metals": "In at 2.25 Å (6 O), In at 2.29 Å (6 O), In at 2.30 Å (6 O)", "Bader_charge_e": 0.58}], "from_the_chosen_site_Å": 2.96, "film's_change": {"furthest_move": "In by 0.22 Å"}, "atoms_within_3.5_Å_xyz": "H 0.00 0.00 0.00; O -0.56 0.44 -0.67; O 1.25 -0.77 1.31; Zn 0.96 -2.22 -0.05; In -1.13 2.07 0.76; In -1.38 -1.42 -1.74; In 0.87 0.49 -2.46; O 0.75 -1.74 -1.90; O -1.70 0.58 2.07; Zn 2.57 0.77 0.89; O 1.20 2.16 1.39; O -1.07 -2.67 0.08; O 2.38 1.24 -1.15; Zn 0.04 -0.02 2.93", "H's_wavenumbers_cm⁻¹": [3400, 1141, 830], "formation_energy_eV": {"r²SCAN": -1.42, "HSE06": -1.27, "DD-PBE0": -0.98, "HISS": -0.92, "HSE06, relaxed": -1.22}, "of_which_the_images'_correction_in_r²SCAN_eV": 0.1, "to_add_for_a_free_energy_eV": {"for its H, against 0.05 bar of H₂": {"100 °C": 0.45, "250 °C": 0.58}}}, {"charge": "0", "searched_without": "any start from the hydroxyl beside trapped electrons, which with one electron may be a form too, and the lowest", "starting_structures": "2, of which 2 gave electrons to the conduction band", "no_form": "r²SCAN found none here, and the hybrids weren't tried."}, {"charge": "−1", "searched_as": "H⁻ on metal", "starting_structures": "45, of which 8 went to another place or bonding and 18 gave electrons to the conduction band", "hydrogen_is": "H on metal", "hydrogen": [{"nearest_O_Å": 2.344, "its_metals": "In at 1.87 Å (4 O), In at 2.03 Å (5 O)", "Bader_charge_e": -0.44}], "from_the_chosen_site_Å": 2.72, "film's_change": {"furthest_move": "O by 0.93 Å", "move_over_0.5_Å": "1 O", "bonds_broken": "1 Zn–O", "bonds_made": "1 Zn–O"}, "atoms_within_3.5_Å_xyz": "H 0.00 0.00 0.00; In -0.31 -0.08 1.85; In 1.75 -0.97 -0.34; O -1.39 1.19 -1.47; O 1.81 -0.06 1.67; Zn -2.47 -0.04 -0.51; Zn 2.14 1.68 0.64; O -2.41 -0.11 1.42; O 1.17 -1.07 -2.31; O 0.58 -2.69 0.67; O -1.83 -1.55 -1.57; In -0.70 -0.18 -2.88; Zn -0.89 2.79 -0.66; O 0.82 3.04 0.45; O 3.19 0.64 -0.69; O -0.66 1.69 2.99", "H's_wavenumbers_cm⁻¹": [1337, 1048, 541], "highest_filled_Kohn–Sham_level_with_over_8%_on_H,_where_near_or_over_the_valence_edge_eV": {"r²SCAN": -0.48, "HSE06": -1.35, "DD-PBE0": -2.0, "HISS": -2.15, "HSE06, relaxed": -1.41}, "formation_energy_eV": {"r²SCAN": 1.74, "HSE06": 1.59, "DD-PBE0": 1.3, "HISS": 1.17, "HSE06, relaxed": 1.56}, "of_which_the_images'_correction_in_r²SCAN_eV": 0.1, "a_lower_form_one_hop_away": {"hop": "from H on metal to a hydroxyl", "barrier_in_r²SCAN_eV": 1.31, "formation_energy_eV": {"r²SCAN": 1.65, "HSE06": 1.49, "DD-PBE0": 1.21, "HISS": 1.27, "HSE06, relaxed": 1.44}}, "to_add_for_a_free_energy_eV": {"for its H, against 0.05 bar of H₂": {"100 °C": 0.3, "250 °C": 0.42}}}, {"charge": "−1", "searched_as": "a hydroxyl beside two trapped electrons", "starting_structures": "98, of which 83 gave electrons to the conduction band, 3 trapped their charge elsewhere in the film and 3 went to another place or bonding", "hydrogen_is": "a hydroxyl", "hydrogen": [{"nearest_O_Å": 0.99, "next_O_Å": 1.79, "between_those_O_Å": 2.75, "nearest_O's_metals": "Zn at 1.98 Å (4 O), Zn at 2.22 Å (5 O), In at 2.28 Å (6 O)", "Bader_charge_e": 0.58}], "trapped_electrons": {"of_the_highest_filled_level": "In with 3 O has 26% (and gains 0.64 e)"}, "from_the_chosen_site_Å": 2.55, "film's_change": {"furthest_move": "O by 1.04 Å", "move_over_0.5_Å": "1 O", "bonds_broken": "1 In–O"}, "atoms_within_3.5_Å_xyz": "H 0.00 0.00 0.00; O 0.32 -0.57 0.74; O -0.56 1.42 -0.94; Zn 1.44 1.00 1.22; Zn -1.48 -1.81 0.37; O -1.55 -1.23 -1.65; In -0.22 0.37 -2.71; In 2.12 -1.84 0.16; O 2.80 0.36 -0.04; O -2.75 -0.33 0.82; In -2.51 1.39 -0.45; O 1.25 -1.13 -2.41; O 0.26 -3.01 -0.16; O 0.53 2.48 1.93", "H's_wavenumbers_cm⁻¹": [3257, 1083, 799], "trapped_electrons'_Kohn–Sham_level_eV": {"r²SCAN": 0.45, "HSE06": 0.22, "DD-PBE0": -0.33, "HISS": 0.08, "HSE06, relaxed": -0.03}, "formation_energy_eV": {"r²SCAN": 1.24, "HSE06": 1.2, "DD-PBE0": 0.95, "HISS": 1.14, "HSE06, relaxed": 1.11}, "of_which_the_images'_correction_in_r²SCAN_eV": 0.06, "to_add_for_a_free_energy_eV": {"for its H, against 0.05 bar of H₂": {"100 °C": 0.44}}, "relaxed_at_+1,_in_r²SCAN_at_the_lower_cutoff": {"over_the_form_given_at_+1_eV": 0.52, "film's_furthest_atom_from_its_first_place_Å": 0.54}}], "level_(+1/−1)_from_the_conduction_edge_eV": {"r²SCAN": 1.33, "HSE06": 1.23, "DD-PBE0": 0.97, "HISS": 1.03, "HSE06, relaxed": 1.17}, "that_level_with_each_form_at_−1_eV": {"searched as H⁻ on metal": {"r²SCAN": 1.58, "HSE06": 1.43, "DD-PBE0": 1.14, "HISS": 1.05, "HSE06, relaxed": 1.39}, "searched as a hydroxyl beside two trapped electrons": {"r²SCAN": 1.33, "HSE06": 1.23, "DD-PBE0": 0.97, "HISS": 1.03, "HSE06, relaxed": 1.17}}, "that_level_with_the_lower_forms_one_hop_away_eV": {"r²SCAN": 1.33, "HSE06": 1.23, "DD-PBE0": 0.97, "HISS": 1.03, "HSE06, relaxed": 1.17}, "stable_charge_at_the_conduction_edge,_before_any_hop": {"r²SCAN": "+1", "HSE06": "+1", "DD-PBE0": "+1", "HISS": "+1", "HSE06, relaxed": "+1"}, "those_methods_agree_on_it": true, "repeats": [{"method": "Exact exchange with RPA correlation in our DFT code, on r²SCAN's orbitals, with a screening cutoff of 200 eV and at the same k-point and structures. The program warns of so coarse a mesh, but in one InGaZnO₄ cell a 2×2×2 one moved a level and two barriers by under 0.01 eV (about 1% of a barrier). The gap and the edge are G₀W₀'s, on r²SCAN, with a 2×2×2 mesh and a screening cutoff of 100 eV, and the images' correction is r²SCAN's.", "cell's_gap_eV": 2.21, "level_(+1/−1)_with_the_first_form_at_−1,_from_the_conduction_edge_eV": 1.06}], "notes": ["In the second form at −1, in r²SCAN, HSE06, HISS and relaxed HSE06, the highest filled level lies over the conduction edge or within 0.3 eV of it, so in a larger cell the band may take its electrons."], "note_on_the_runs": "A run of rough relaxations has up to four, with the time of all and the steps of the longest.", "run_times": ["rough r²SCAN relaxations of a search, in our DFT code, 54 runs (168 to 169 atoms): 61 to 2,058 s each on 4 vCPUs (AMD EPYC, Intel Xeon).", "relaxations with a learned potential, and not DFT, 2 runs (169 atoms): 7 s each on one shared H100.", "rough r²SCAN relaxations of a search, in our DFT code, 4 runs (168 to 169 atoms): 35 to 295 s each on 8 vCPUs (AMD EPYC).", "r²SCAN relaxation and single point, in our DFT code, 4 runs (168 to 169 atoms): 189 to 278 s each on 8 vCPUs (AMD EPYC).", "single points in HSE06, DD-PBE0, HISS, with the search for lower states, in our DFT code, 3 runs (168 to 169 atoms): 38 to 51 s each on one H200.", "HSE06 relaxation and single point, in our DFT code, 3 runs (168 to 169 atoms): 20 to 23 s each on one H200.", "r²SCAN force constants by finite differences, in our DFT code, 3 runs (169 atoms): 202 to 366 s each on 8 vCPUs (AMD EPYC).", "the molecule H₂ in each method, in our DFT code (2 atoms): 141 s on 8 vCPUs (AMD EPYC).", "single points in HSE06, DD-PBE0, HISS, with the search for lower states, in our DFT code (169 atoms): 717 s on 16 vCPUs (AMD EPYC).", "HSE06 relaxation and single point, in our DFT code (169 atoms): 451 s on 16 vCPUs (AMD EPYC).", "single point with r²SCAN, then GW, in our DFT code (168 atoms): 42 s on one H200.", "single point with r²SCAN, then the RPA, in our DFT code, 2 runs (169 atoms): 89 to 93 s each on one H200.", "single points in r²SCAN, HSE06, DD-PBE0, HISS, with the search for lower states, in our DFT code (168 atoms): 124 s on one H200.", "single points in HSE06, with the search for lower states, in our DFT code (168 atoms): 36 s on one H200."]}